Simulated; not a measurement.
{"material": "amorphous Al₄₄Si₂₆B₁₈Mg₁₂ oxynitride with 8% N", "family": "silicate glasses and oxynitrides", "design": {"base": "Al", "second": "Mg", "second_percent": 12, "third": "Si", "third_percent": 26, "fourth": "B", "fourth_percent": 18, "nitrogen": 8}, "nominal_atomic_percent": {"Al": 17.53, "B": 7.17, "Mg": 4.78, "N": 4.81, "O": 55.34, "Si": 10.36}, "method": "One cell of this glass, which learned potentials quenched from the melt and DFT then relaxed. One cell's values scatter about the glass's. Springs kept the hot anions from pairing. So fast a quench leaves more disorder than a real glass has, and the composition may really crystallise or unmix. VASP then calculated the cells in r²SCAN+rVV10 at one k-point, without spin. A cell counts as relaxed if no force is over 0.15 eV/Å. A learned potential proposes how the ions follow a strain or a field, and directions in which it slides are pinned. That can leave one cell's modulus a fifth too high. The moduli are Voigt's averages, an upper bound. Neighbours are counted within 1.32 times the cation's usual distance to its three nearest anions, and their means are over the cations. The mean bond length averages each kind of bond's median. The formation energy is from the elements' crystals and molecules, whose runs had their own cutoff and k-meshes, with no correction. The electrons' responses are plain r²SCAN's. The spectrum is of independent electrons on a finer mesh, with the empty bands raised by HSE06's shift. Tauc's line is fitted where α is 30,000 to 200,000 per cm, and no gap is given where it ends well below the cells' lowest transitions. The index is at 633 nm, from ε∞ in a finite field, with that spectrum's dispersion.", "check_against_measurements": {"summary": "Against measurements on dense films and bulk glasses of oxides and oxynitrides, this method's mean error, and its root-mean-square error in a change, were: density 1% low and 5% (45 cases); Young's modulus 18% low and 21% (29 cases); index 1% high and 3% (34 cases); dielectric constant κ 3% low and 37% (76 cases); Tauc gap 13% low and 23% (31 cases, and 1 with no value). Over amorphous materials of all sorts, they were 1% high and 2% for 50 bond lengths, and 1% high and 13% for 53 coordination numbers. No formation energy or thermal conductivity was compared.", "properties": {"density": {"bar": "met", "least_change_taken_as_resolved": "12%"}, "Young's modulus": {"bar": "missed, with an error in a change of 21% (23% among films), against a bar of 11% and 64% for predicting no change", "least_change_taken_as_resolved": "26%"}, "refractive index": {"bar": "missed, with an error in a change of 4.1% among films, against a bar of 3.5% and 19% for predicting no change", "least_change_taken_as_resolved": "7%"}, "dielectric constant κ": {"bar": "missed, with an error in a change of 37% (45% among films), against a bar of 15% and 90% for predicting no change", "least_change_taken_as_resolved": "45%"}, "Tauc gap": {"bar": "missed, with an error in a change of 23%, against a bar of 9% and 39% for predicting no change", "least_change_taken_as_resolved": "26%"}, "mean bond length": {"bar": "missed, with an error in a change of 2.7% among films, against a bar of 2% and 22% for predicting no change", "least_change_taken_as_resolved": "4%"}, "mean coordination number": {"bar": "missed, with an error in a change of 13% (15% among films), against a bar of 10% and 69% for predicting no change", "least_change_taken_as_resolved": "17%"}}}, "atoms_in_the_cell": {"Al": 18, "B": 7, "Mg": 4, "N": 5, "O": 56, "Si": 11}, "density_g_per_cm3": 2.859, "youngs_modulus_gpa": 127.026, "mean_coordination": 4.075, "mean_bond_length_angstrom": 1.726, "formation_energy_ev_per_atom": -2.838, "static_dielectric_constant": 7.579, "refractive_index": 1.652, "tauc_gap_ev": 6.11, "bulk_modulus_gpa": 97.583, "shear_modulus_gpa": 49.502, "electronic_dielectric_constant": 2.688, "hse06_gap_between_levels_at_gamma_ev": 4.921, "failures": [], "structure_from_the_learned_potential": {"cubic_cell_side_angstrom": 10.406, "positions_angstrom": {"Al": [[2.325, 8.992, 9.891], [0.467, 8.934, 3.147], [6.85, 8.296, 7.254], [7.506, 8.882, 1.515], [10.344, 4.939, 4.8], [3.147, 1.134, 4.81], [6.202, 5.148, 7.734], [3.496, 9.2, 2.99], [9.624, 6.478, 2.591], [7.921, 0.595, 6.825], [8.687, 2.77, 1.705], [2.381, 6.169, 9.967], [1.012, 7.266, 7.481], [3.0, 5.323, 7.129], [3.103, 1.995, 2.135], [5.904, 2.216, 0.967], [8.222, 0.478, 9.91], [5.496, 0.224, 9.02]], "B": [[6.904, 4.534, 0.036], [9.568, 8.918, 5.793], [4.856, 6.868, 8.735], [6.81, 6.387, 1.547], [4.607, 9.057, 0.547], [7.122, 0.951, 2.822], [4.742, 8.898, 5.162]], "Mg": [[2.827, 3.041, 9.991], [9.945, 7.713, 0.015], [9.232, 0.556, 3.891], [2.061, 9.511, 6.447]], "N": [[7.567, 6.22, 6.821], [4.809, 8.315, 3.828], [0.769, 6.037, 3.653], [7.25, 3.435, 0.874], [3.591, 5.806, 3.76]], "O": [[2.057, 8.321, 3.657], [5.629, 3.573, 6.959], [1.842, 5.891, 8.301], [9.983, 8.098, 1.999], [9.9, 5.788, 0.918], [0.44, 2.547, 7.492], [0.166, 3.23, 4.942], [6.225, 4.403, 9.279], [6.864, 10.088, 8.036], [4.017, 1.924, 6.067], [10.259, 5.686, 6.413], [4.521, 1.576, 8.58], [6.021, 7.543, 8.662], [6.536, 0.93, 10.279], [7.676, 10.1, 2.794], [1.508, 7.539, 0.07], [7.719, 7.226, 2.167], [3.273, 3.712, 8.186], [3.421, 8.946, 1.254], [0.26, 8.567, 6.474], [1.531, 0.958, 5.593], [5.889, 1.295, 2.48], [2.081, 8.646, 8.158], [10.193, 3.566, 2.032], [9.756, 6.926, 8.505], [5.231, 3.567, 4.382], [8.092, 1.933, 3.139], [4.2, 2.592, 0.911], [2.276, 6.869, 5.956], [10.329, 3.435, 9.864], [1.001, 10.117, 10.336], [3.23, 0.527, 3.108], [8.452, 9.226, 0.037], [5.558, 8.611, 6.162], [4.624, 6.015, 7.585], [8.331, 9.156, 6.406], [9.714, 9.144, 4.459], [6.15, 6.151, 4.619], [0.421, 0.227, 2.596], [8.674, 1.555, 8.472], [7.554, 3.962, 5.378], [1.733, 1.901, 1.003], [3.667, 9.819, 5.352], [4.245, 9.562, 9.686], [2.918, 2.901, 3.626], [5.829, 8.878, 0.999], [8.783, 4.253, 8.056], [9.377, 1.085, 5.843], [5.578, 6.175, 2.072], [1.913, 4.671, 0.432], [2.945, 4.29, 5.753], [8.755, 5.706, 4.112], [9.387, 1.306, 0.71], [7.227, 5.831, 0.396], [6.758, 1.486, 5.795], [4.028, 6.763, 9.789]], "Si": [[0.316, 2.011, 5.951], [5.057, 6.674, 3.539], [0.546, 0.766, 1.038], [9.637, 2.942, 8.499], [3.682, 4.166, 4.341], [9.107, 5.792, 7.548], [4.261, 2.664, 7.447], [0.312, 4.407, 0.754], [7.514, 5.58, 5.165], [2.156, 6.686, 4.287], [6.269, 2.981, 5.497]]}}, "structure_relaxed_by_dft": {"cubic_cell_side_angstrom": 10.394, "positions_angstrom": {"Al": [[2.326, 8.989, 9.886], [0.465, 8.916, 3.147], [6.851, 8.298, 7.253], [7.513, 8.862, 1.518], [10.327, 4.933, 4.775], [3.139, 1.132, 4.791], [6.194, 5.135, 7.718], [3.496, 9.194, 2.999], [9.595, 6.477, 2.581], [7.907, 0.597, 6.822], [8.673, 2.781, 1.725], [2.385, 6.166, 9.968], [1.02, 7.272, 7.48], [2.993, 5.334, 7.116], [3.088, 2.0, 2.126], [5.885, 2.22, 0.975], [8.207, 0.486, 9.899], [5.488, 0.234, 9.017]], "B": [[6.898, 4.513, 0.03], [9.562, 8.908, 5.799], [4.862, 6.865, 8.738], [6.804, 6.368, 1.531], [4.613, 9.028, 0.554], [7.103, 0.937, 2.831], [4.756, 8.887, 5.151]], "Mg": [[2.81, 3.038, 9.973], [9.931, 7.711, 0.01], [9.218, 0.543, 3.89], [2.073, 9.509, 6.443]], "N": [[7.561, 6.212, 6.81], [4.826, 8.306, 3.819], [0.757, 6.045, 3.636], [7.231, 3.445, 0.908], [3.581, 5.801, 3.745]], "O": [[2.058, 8.313, 3.656], [5.612, 3.569, 6.932], [1.843, 5.895, 8.301], [9.964, 8.098, 1.988], [9.88, 5.783, 0.908], [0.455, 2.533, 7.487], [0.162, 3.226, 4.935], [6.239, 4.362, 9.247], [6.862, 10.086, 8.042], [4.0, 1.921, 6.051], [10.249, 5.686, 6.387], [4.506, 1.571, 8.561], [6.033, 7.536, 8.655], [6.525, 0.944, 10.274], [7.659, 10.071, 2.806], [1.503, 7.536, 0.069], [7.719, 7.2, 2.161], [3.267, 3.722, 8.178], [3.421, 8.917, 1.262], [0.273, 8.575, 6.48], [1.525, 0.95, 5.572], [5.869, 1.285, 2.482], [2.097, 8.644, 8.154], [10.182, 3.571, 2.047], [9.752, 6.926, 8.489], [5.224, 3.555, 4.352], [8.079, 1.92, 3.146], [4.185, 2.594, 0.905], [2.277, 6.856, 5.95], [10.333, 3.434, 9.858], [1.004, 10.119, 10.321], [3.219, 0.53, 3.089], [8.451, 9.223, 0.038], [5.56, 8.608, 6.166], [4.621, 6.011, 7.582], [8.324, 9.141, 6.416], [9.701, 9.122, 4.458], [6.128, 6.133, 4.627], [0.415, 0.223, 2.595], [8.668, 1.56, 8.47], [7.541, 3.952, 5.37], [1.713, 1.914, 1.008], [3.666, 9.807, 5.325], [4.243, 9.559, 9.686], [2.905, 2.899, 3.619], [5.839, 8.838, 0.998], [8.791, 4.25, 8.041], [9.365, 1.075, 5.845], [5.579, 6.147, 2.073], [1.92, 4.672, 0.447], [2.953, 4.291, 5.748], [8.737, 5.693, 4.098], [9.364, 1.316, 0.718], [7.2, 5.827, 0.366], [6.747, 1.474, 5.781], [4.035, 6.753, 9.795]], "Si": [[0.318, 2.005, 5.943], [5.051, 6.662, 3.534], [0.533, 0.772, 1.039], [9.639, 2.939, 8.494], [3.676, 4.165, 4.329], [9.104, 5.789, 7.528], [4.244, 2.667, 7.43], [0.316, 4.406, 0.764], [7.502, 5.571, 5.157], [2.146, 6.679, 4.276], [6.254, 2.968, 5.476]]}}, "run_times": ["melt and quench on the learned potential PET-MAD-S 1.6 (with VASP's single points, to correct its pressure), 6 runs (98 to 103 atoms): 7,076 to 9,046 s each on 4 vCPUs (AMD EPYC).", "r²SCAN+rVV10 relaxation in VASP, 6 runs (98 to 103 atoms): 177 to 551 s each on 16 vCPUs (AMD EPYC, Intel Xeon).", "r²SCAN response to a field in VASP, 4 runs (100 to 103 atoms): 609 to 1,203 s each on 16 vCPUs (AMD EPYC).", "r²SCAN+rVV10 force constants in VASP, 4 runs (100 to 103 atoms): 309 to 606 s each on 16 vCPUs (AMD EPYC, Intel Xeon).", "r²SCAN+rVV10 elastic constants in VASP, 6 runs (98 to 103 atoms): 553 to 828 s each on 16 vCPUs (AMD EPYC, Intel Xeon).", "HSE06 levels in VASP, 4 runs (100 to 103 atoms): 75 to 132 s each on 16 vCPUs (AMD EPYC, Intel Xeon).", "r²SCAN optical spectrum in VASP, 4 runs (100 to 103 atoms): 277 to 715 s each on 16 vCPUs (AMD EPYC, Intel Xeon)."]}